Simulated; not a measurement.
{"material": "amorphous Ge₀.₉Ca₀.₁O₁.₉ on Si₃Ge", "family": "amorphous insulators on silicon, germanium and other cubic channels", "design": {"channel": "Si3Ge", "host": "Ge", "guest": "Ca", "share": 0.1, "nitrogen": 0}, "what": "one periodic stack of amorphous Ge₀.₉Ca₀.₁O₁.₉ and Si₃Ge(001), with two interfaces", "formula": "Ca4Ge64O100Si64", "method": "A stack is periodic, with two abrupt interfaces on Si₃Ge(001), and has no native oxide, interlayer, hydrogen or fixed charge. The insulator has just enough extra anions to take the electrons of the faces' cut bonds. The channel is an unstrained, ordered cell of eight atoms, and not a random alloy. The insulator was melted and quenched between the faces by the learned potential PET-MAD, with every mass set to 25 u, under restraints that keep the channel whole, its back bonds free of anions, the anions apart and the film unpolarised. Then r²SCAN relaxed it for up to about eight steps at one k-point, with the channel's inner planes held, and lined up the two sides by the potentials at their atoms. The insulator's edges are medians over 6 cells of the glass alone, which PET-MAD quenched and r²SCAN relaxed. They are from PBE0 with 1/ε∞ of exact exchange, in one snapshot of PET-MAD's zero-point and 300 K vibrations. The channel's edges are HSE06's at r²SCAN's lattice, with the valence edge raised as spin–orbit coupling raises r²SCAN's. The code is our DFT code, but for the channel's lattice and spin–orbit shift and the glass's ε∞, which are VASP's.", "check_against_measurements": {"summary": "This method failed its check, against internal photoemission from one group on 12 channels and photoemission from seven groups on silicon. Between channels, a change in the insulator's conduction edge over the channel's valence edge was 0.68 eV off (root mean square), where 0.5 was allowed and predicting no change gives 0.70. A change of insulator was 0.69 eV off for electrons, against 0.64, and 0.87 for holes, against 0.92. Without silica, both were about twice as far off as predicting no change. Against internal photoemission, the conduction edges of insulators other than silica lay 0.5 eV too low on silicon, on average, and 0.5 eV too high on germanium. Barriers for holes were 0.7 eV too high on average, and Al₂O₃'s and HfO₂'s on silicon 0.9 to 2.3 eV too high. Nine of the alloy channels weren't compared, SiGe among them. The channel's gap, which the barrier for electrons subtracts, is unchecked, as are the density, the permittivity and the bonds.", "properties": {}}, "caveats": ["The potential feels no long-range field, and it sets where the ions near the interface end up, and so the interface's dipole. Melting eight pairs again in r²SCAN moved their mean barriers by up to 0.7 eV, and the standard errors leave that out.", "A stack has a gap if r²SCAN gives it over 0.3 eV at its one k-point. The others are averaged in, and the mean is unsound if they are the majority.", "By our own rule, a cell is partly crystallised if its cations' strongest Bragg peak is over half a perfect crystal's. Glassy ones have 0.15 to 0.4 of it, and some lie between.", "The hybrid's gaps of these glasses can miss those of real films by about 2 eV either way. Silica's is 9.9 eV against a measured 8.9 (Afanas'ev and Stesmans, 2000)."], "this_stack": {"electron_barrier_ev": 0.724, "hole_barrier_ev": 4.747, "r2scan_gap_at_one_k_point_ev": 0.557}, "mean_of_all_stacks": {"electron_barrier_ev": null, "hole_barrier_ev": null, "percent_with_a_gap": 30.0}, "partly_crystallised": false, "strongest_bragg_peak_of_the_cations": 0.209, "mean_atom_of_the_channel_faces": {"bonds_to_insulator_anions": 2.312, "bonds_to_insulator_cations": 0.062, "bonds_along_the_face": 0.0, "share_with_under_four_bonds": 0.0}, "largest_force_left_ev_angstrom": 0.326, "quench_ps": 14.4, "structure_from_learned_potential": {"lattice_angstrom": [[10.99, 0.0, 0.0], [0.0, 10.99, 0.0], [0.0, 0.0, 33.559]], "sites_fractional": [["Si", 0.0081, 0.0272, 0.3998], ["Si", 0.2231, 0.2247, 0.409], ["Si", 0.9577, 0.4557, 0.4176], ["Si", 0.2346, 0.7123, 0.4121], ["Si", 0.5399, 0.1068, 0.4339], ["Si", 0.7543, 0.2564, 0.3986], ["Si", 0.5062, 0.5359, 0.417], ["Si", 0.73, 0.7229, 0.4097], ["Ge", 0.1182, 0.3808, 0.3712], ["Si", 0.3957, 0.1276, 0.3759], ["Ge", 0.1239, 0.8633, 0.3722], ["Si", 0.3821, 0.6335, 0.3682], ["Ge", 0.6069, 0.3852, 0.3701], ["Si", 0.8754, 0.1321, 0.3585], ["Ge", 0.6212, 0.8755, 0.3709], ["Si", 0.8759, 0.6143, 0.371], ["Si", 0.0068, 0.2574, 0.3246], ["Ge", 0.2581, 0.9975, 0.3319], ["Si", 0.9973, 0.744, 0.3292], ["Ge", 0.253, 0.502, 0.3292], ["Si", 0.4961, 0.2504, 0.3283], ["Ge", 0.7456, 0.9958, 0.326], ["Si", 0.5025, 0.754, 0.3268], ["Ge", 0.7469, 0.4998, 0.3279], ["Si", 0.1236, 0.1264, 0.2866], ["Si", 0.3764, 0.3736, 0.2866], ["Si", 0.1236, 0.6264, 0.2866], ["Si", 0.3764, 0.8736, 0.2866], ["Si", 0.6236, 0.1264, 0.2866], ["Si", 0.8764, 0.3736, 0.2866], ["Si", 0.6236, 0.6264, 0.2866], ["Si", 0.8764, 0.8736, 0.2866], ["Si", 0.9986, 0.0014, 0.2465], ["Si", 0.2514, 0.2486, 0.2465], ["Si", 0.9986, 0.5014, 0.2465], ["Si", 0.2514, 0.7486, 0.2465], ["Si", 0.4986, 0.0014, 0.2465], ["Si", 0.7514, 0.2486, 0.2465], ["Si", 0.4986, 0.5014, 0.2465], ["Si", 0.7514, 0.7486, 0.2465], ["Ge", 0.1236, 0.3736, 0.2056], ["Si", 0.3764, 0.1264, 0.2056], ["Ge", 0.1236, 0.8736, 0.2056], ["Si", 0.3764, 0.6264, 0.2056], ["Ge", 0.6236, 0.3736, 0.2056], ["Si", 0.8764, 0.1264, 0.2056], ["Ge", 0.6236, 0.8736, 0.2056], ["Si", 0.8764, 0.6264, 0.2056], ["Si", 0.9986, 0.2486, 0.1637], ["Ge", 0.2514, 0.0014, 0.1637], ["Si", 0.9986, 0.7486, 0.1637], ["Ge", 0.2514, 0.5014, 0.1637], ["Si", 0.4986, 0.2486, 0.1637], ["Ge", 0.7514, 0.0014, 0.1637], ["Si", 0.4986, 0.7486, 0.1637], ["Ge", 0.7514, 0.5014, 0.1637], ["Si", 0.1236, 0.1264, 0.1228], ["Si", 0.3764, 0.3736, 0.1228], ["Si", 0.1236, 0.6264, 0.1228], ["Si", 0.3764, 0.8736, 0.1228], ["Si", 0.6236, 0.1264, 0.1228], ["Si", 0.8764, 0.3736, 0.1228], ["Si", 0.6236, 0.6264, 0.1228], ["Si", 0.8764, 0.8736, 0.1228], ["Si", 0.999, 0.9974, 0.0834], ["Si", 0.2469, 0.2578, 0.0822], ["Si", 0.0006, 0.4967, 0.0818], ["Si", 0.2551, 0.7486, 0.0797], ["Si", 0.4984, 0.0007, 0.0833], ["Si", 0.7428, 0.2589, 0.0828], ["Si", 0.5023, 0.4985, 0.0799], ["Si", 0.752, 0.7506, 0.0845], ["Ge", 0.1246, 0.3806, 0.036], ["Si", 0.3742, 0.1308, 0.0454], ["Ge", 0.1008, 0.8535, 0.0407], ["Si", 0.3966, 0.637, 0.0364], ["Ge", 0.6409, 0.3914, 0.0362], ["Si", 0.8662, 0.1223, 0.0488], ["Ge", 0.6341, 0.8794, 0.0428], ["Si", 0.8996, 0.6501, 0.0483], ["Si", 0.0777, 0.2495, 0.9789], ["Ge", 0.2204, 0.0175, 0.0067], ["Si", 0.0235, 0.7584, 0.9769], ["Ge", 0.2327, 0.5473, 0.9987], ["Si", 0.5257, 0.2261, 0.0058], ["Ge", 0.7493, 0.022, 0.0002], ["Si", 0.5152, 0.7023, 0.9777], ["Ge", 0.7976, 0.601, 0.9882], ["O", 0.9605, 0.8062, 0.7826], ["O", 0.5151, 0.9496, 0.6214], ["O", 0.9425, 0.4156, 0.6591], ["O", 0.4963, 0.0238, 0.9129], ["O", 0.122, 0.1181, 0.4074], ["O", 0.8598, 0.3407, 0.8853], ["O", 0.1035, 0.5521, 0.7073], ["O", 0.3086, 0.8368, 0.8994], ["O", 0.2885, 0.4922, 0.9518], ["O", 0.6824, 0.3235, 0.6402], ["O", 0.0889, 0.5659, 0.7923], ["Ge", 0.658, 0.4708, 0.6132], ["Ge", 0.8251, 0.947, 0.6775], ["O", 0.9302, 0.0112, 0.4397], ["O", 0.8881, 0.6626, 0.6914], ["Ge", 0.9506, 0.5184, 0.6976], ["O", 0.5074, 0.4216, 0.5981], ["Ge", 0.297, 0.0126, 0.7888], ["O", 0.1412, 0.7606, 0.6183], ["O", 0.8502, 0.3495, 0.4198], ["O", 0.4566, 0.2548, 0.963], ["O", 0.8922, 0.4384, 0.739], ["O", 0.7188, 0.6126, 0.8886], ["O", 0.174, 0.1007, 0.7699], ["O", 0.4384, 0.7425, 0.7089], ["Ge", 0.5201, 0.1788, 0.9221], ["O", 0.1712, 0.2698, 0.9414], ["Ge", 0.9405, 0.2812, 0.7417], ["Ge", 0.3871, 0.0288, 0.6381], ["O", 0.2595, 0.9973, 0.6089], ["O", 0.8057, 0.9406, 0.7299], ["O", 0.8679, 0.7092, 0.6114], ["Ge", 0.5592, 0.6288, 0.8895], ["Ge", 0.8115, 0.8768, 0.7794], ["O", 0.8096, 0.9921, 0.9532], ["O", 0.8, 0.777, 0.4476], ["O", 0.2257, 0.264, 0.456], ["O", 0.5418, 0.4868, 0.7267], ["O", 0.6604, 0.6883, 0.9842], ["O", 0.2741, 0.7399, 0.4594], ["Ge", 0.0414, 0.7016, 0.8136], ["Ge", 0.1703, 0.1945, 0.7241], ["O", 0.6749, 0.2154, 0.9259], ["O", 0.5067, 0.6625, 0.7891], ["O", 0.4685, 0.8413, 0.9694], ["O", 0.793, 0.4783, 0.9538], ["O", 0.5371, 0.7671, 0.8619], ["O", 0.7104, 0.8673, 0.5782], ["O", 0.4319, 0.1817, 0.6379], ["O", 0.1395, 0.3342, 0.524], ["Ge", 0.9319, 0.3965, 0.6073], ["O", 0.2582, 0.4056, 0.8715], ["Ge", 0.2253, 0.8576, 0.4915], ["Ge", 0.1866, 0.1954, 0.504], ["O", 0.4521, 0.2417, 0.8803], ["O", 0.5056, 0.9966, 0.5388], ["O", 0.2808, 0.5319, 0.5384], ["Ge", 0.1551, 0.493, 0.7522], ["O", 0.0074, 0.4817, 0.4601], ["O", 0.2371, 0.0064, 0.8375], ["Ca", 0.2091, 0.4876, 0.4728], ["O", 0.0904, 0.1138, 0.9954], ["Ge", 0.193, 0.8773, 0.8668], ["Ge", 0.3882, 0.9276, 0.9344], ["Ge", 0.7621, 0.1571, 0.8011], ["O", 0.6823, 0.1209, 0.5845], ["O", 0.1183, 0.3352, 0.7568], ["O", 0.6451, 0.1946, 0.7676], ["Ge", 0.9219, 0.9477, 0.9167], ["Ge", 0.4119, 0.378, 0.8588], ["O", 0.9643, 0.91, 0.6573], ["O", 0.055, 0.1048, 0.5063], ["O", 0.0473, 0.9337, 0.8758], ["O", 0.6037, 0.7607, 0.5057], ["O", 0.3127, 0.5018, 0.7481], ["Ge", 0.4903, 0.2261, 0.7799], ["Ge", 0.2856, 0.8322, 0.7104], ["Ge", 0.8188, 0.7168, 0.8679], ["Ge", 0.5238, 0.6405, 0.7375], ["O", 0.8165, 0.8583, 0.889], ["O", 0.0323, 0.911, 0.5748], ["Ca", 0.0334, 0.0973, 0.8313], ["O", 0.6966, 0.1788, 0.8473], ["O", 0.768, 0.0895, 0.6646], ["Ge", 0.7507, 0.8035, 0.4972], ["Ge", 0.9686, 0.9807, 0.4895], ["O", 0.0678, 0.8549, 0.4869], ["Ge", 0.9111, 0.4033, 0.9302], ["O", 0.7557, 0.7432, 0.8178], ["O", 0.4384, 0.5134, 0.458], ["O", 0.3595, 0.4114, 0.6688], ["O", 0.3755, 0.9749, 0.6877], ["Ge", 0.1943, 0.4139, 0.9196], ["O", 0.6767, 0.1581, 0.425], ["Ge", 0.1955, 0.4251, 0.5637], ["Ge", 0.7588, 0.1942, 0.6234], ["O", 0.904, 0.2377, 0.6051], ["Ge", 0.9872, 0.8137, 0.6152], ["O", 0.0471, 0.4788, 0.9181], ["O", 0.9084, 0.0972, 0.8908], ["O", 0.4889, 0.6321, 0.9353], ["O", 0.276, 0.0127, 0.9567], ["Ge", 0.4275, 0.0605, 0.4982], ["O", 0.67, 0.7025, 0.7284], ["O", 0.6268, 0.6231, 0.4218], ["O", 0.3173, 0.1476, 0.5284], ["O", 0.6144, 0.1123, 0.9933], ["O", 0.1706, 0.5834, 0.4121], ["O", 0.802, 0.4674, 0.5877], ["O", 0.6364, 0.8947, 0.7822], ["O", 0.3344, 0.8839, 0.7625], ["Ge", 0.1898, 0.8764, 0.5839], ["Ca", 0.5626, 0.9167, 0.7148], ["Ge", 0.7857, 0.2002, 0.8903], ["O", 0.419, 0.2576, 0.7336], ["O", 0.267, 0.3295, 0.598], ["O", 0.2698, 0.8273, 0.5414], ["O", 0.0573, 0.4683, 0.5864], ["O", 0.4711, 0.1909, 0.4674], ["O", 0.8426, 0.0153, 0.8052], ["O", 0.6623, 0.5658, 0.6569], ["Ge", 0.7349, 0.6839, 0.6801], ["O", 0.9417, 0.2787, 0.9624], ["Ge", 0.4064, 0.4097, 0.7176], ["O", 0.6277, 0.6116, 0.5797], ["Ge", 0.7511, 0.7116, 0.5735], ["O", 0.9583, 0.6544, 0.8557], ["O", 0.179, 0.7613, 0.8312], ["Ge", 0.4015, 0.3329, 0.6247], ["O", 0.4364, 0.3477, 0.8079], ["O", 0.5043, 0.5038, 0.8645], ["Ge", 0.6035, 0.9834, 0.5788], ["O", 0.4379, 0.0843, 0.7942], ["O", 0.1396, 0.6685, 0.9771], ["O", 0.7106, 0.8378, 0.6649], ["O", 0.9002, 0.697, 0.9594], ["Ca", 0.4792, 0.6115, 0.5239], ["O", 0.8943, 0.2451, 0.7943], ["O", 0.8245, 0.9468, 0.5077], ["O", 0.5312, 0.9802, 0.4575], ["O", 0.0339, 0.8798, 0.9492], ["O", 0.8337, 0.7035, 0.5293], ["Ge", 0.5927, 0.7715, 0.8132], ["O", 0.2948, 0.9885, 0.4743]]}, "structure_after_r2scan": {"lattice_angstrom": [[10.99, 0.0, 0.0], [0.0, 10.99, 0.0], [0.0, 0.0, 33.559]], "sites_fractional": [["Si", 0.0057, 0.0291, 0.3993], ["Si", 0.2224, 0.2216, 0.4082], ["Si", 0.9533, 0.452, 0.4179], ["Si", 0.2372, 0.7206, 0.4104], ["Si", 0.5378, 0.1037, 0.4345], ["Si", 0.7523, 0.2518, 0.3991], ["Si", 0.5055, 0.535, 0.4148], ["Si", 0.7291, 0.7182, 0.4088], ["Ge", 0.1165, 0.3795, 0.3706], ["Si", 0.3945, 0.1258, 0.3751], ["Ge", 0.1205, 0.866, 0.3724], ["Si", 0.3813, 0.6354, 0.368], ["Ge", 0.6067, 0.3824, 0.3713], ["Si", 0.8743, 0.1326, 0.3585], ["Ge", 0.6246, 0.8739, 0.3708], ["Si", 0.8758, 0.6117, 0.37], ["Si", 0.0055, 0.2563, 0.3243], ["Ge", 0.2552, 0.9976, 0.3313], ["Si", 0.9973, 0.7441, 0.3291], ["Ge", 0.2525, 0.5029, 0.329], ["Si", 0.4965, 0.2506, 0.3283], ["Ge", 0.7463, 0.9958, 0.3258], ["Si", 0.5028, 0.7536, 0.3268], ["Ge", 0.7445, 0.4975, 0.3278], ["Si", 0.1236, 0.1264, 0.2866], ["Si", 0.3764, 0.3736, 0.2866], ["Si", 0.1236, 0.6264, 0.2866], ["Si", 0.3764, 0.8736, 0.2866], ["Si", 0.6236, 0.1264, 0.2866], ["Si", 0.8764, 0.3736, 0.2866], ["Si", 0.6236, 0.6264, 0.2866], ["Si", 0.8764, 0.8736, 0.2866], ["Si", 0.9986, 0.0014, 0.2465], ["Si", 0.2514, 0.2486, 0.2465], ["Si", 0.9986, 0.5014, 0.2465], ["Si", 0.2514, 0.7486, 0.2465], ["Si", 0.4986, 0.0014, 0.2465], ["Si", 0.7514, 0.2486, 0.2465], ["Si", 0.4986, 0.5014, 0.2465], ["Si", 0.7514, 0.7486, 0.2465], ["Ge", 0.1236, 0.3736, 0.2056], ["Si", 0.3764, 0.1264, 0.2056], ["Ge", 0.1236, 0.8736, 0.2056], ["Si", 0.3764, 0.6264, 0.2056], ["Ge", 0.6236, 0.3736, 0.2056], ["Si", 0.8764, 0.1264, 0.2056], ["Ge", 0.6236, 0.8736, 0.2056], ["Si", 0.8764, 0.6264, 0.2056], ["Si", 0.9986, 0.2486, 0.1637], ["Ge", 0.2514, 0.0014, 0.1637], ["Si", 0.9986, 0.7486, 0.1637], ["Ge", 0.2514, 0.5014, 0.1637], ["Si", 0.4986, 0.2486, 0.1637], ["Ge", 0.7514, 0.0014, 0.1637], ["Si", 0.4986, 0.7486, 0.1637], ["Ge", 0.7514, 0.5014, 0.1637], ["Si", 0.1236, 0.1264, 0.1228], ["Si", 0.3764, 0.3736, 0.1228], ["Si", 0.1236, 0.6264, 0.1228], ["Si", 0.3764, 0.8736, 0.1228], ["Si", 0.6236, 0.1264, 0.1228], ["Si", 0.8764, 0.3736, 0.1228], ["Si", 0.6236, 0.6264, 0.1228], ["Si", 0.8764, 0.8736, 0.1228], ["Si", 0.0059, 0.993, 0.0838], ["Si", 0.2515, 0.2588, 0.0817], ["Si", 0.9987, 0.4936, 0.0804], ["Si", 0.2601, 0.7507, 0.0788], ["Si", 0.501, 0.0023, 0.0824], ["Si", 0.7498, 0.2485, 0.0856], ["Si", 0.4988, 0.5033, 0.0806], ["Si", 0.7531, 0.7427, 0.0835], ["Ge", 0.1345, 0.3893, 0.036], ["Si", 0.3913, 0.1457, 0.0436], ["Ge", 0.13, 0.8786, 0.039], ["Si", 0.4037, 0.645, 0.0337], ["Ge", 0.6535, 0.3968, 0.0444], ["Si", 0.8421, 0.0852, 0.054], ["Ge", 0.6751, 0.9138, 0.0482], ["Si", 0.8162, 0.5608, 0.0497], ["Si", 0.0843, 0.2661, 0.9801], ["Ge", 0.2374, 0.0426, 0.0045], ["Si", 0.0472, 0.7883, 0.9803], ["Ge", 0.2391, 0.5556, 0.9983], ["Si", 0.5489, 0.2389, 0.0034], ["Ge", 0.7664, 0.025, 0.9923], ["Si", 0.5194, 0.7201, 0.9738], ["Ge", 0.8087, 0.6336, 0.9856], ["O", 0.9746, 0.8238, 0.7827], ["O", 0.5048, 0.956, 0.624], ["O", 0.9397, 0.4146, 0.6512], ["O", 0.5079, 0.037, 0.9117], ["O", 0.1215, 0.115, 0.4103], ["O", 0.8771, 0.3522, 0.8845], ["O", 0.1148, 0.5392, 0.6999], ["O", 0.3178, 0.8505, 0.8974], ["O", 0.2987, 0.5069, 0.9506], ["O", 0.6751, 0.3236, 0.6383], ["O", 0.0842, 0.5719, 0.7845], ["Ge", 0.6457, 0.4671, 0.6093], ["Ge", 0.833, 0.953, 0.6736], ["O", 0.9259, 0.0176, 0.4396], ["O", 0.9087, 0.6634, 0.6816], ["Ge", 0.9604, 0.5163, 0.6893], ["O", 0.4939, 0.4129, 0.5971], ["Ge", 0.312, 0.0104, 0.7847], ["O", 0.1171, 0.7429, 0.6113], ["O", 0.8477, 0.3449, 0.4208], ["O", 0.4814, 0.2732, 0.9609], ["O", 0.9046, 0.4373, 0.7314], ["O", 0.71, 0.6282, 0.879], ["O", 0.1926, 0.0986, 0.764], ["O", 0.4607, 0.7436, 0.703], ["Ge", 0.5392, 0.1917, 0.9199], ["O", 0.1787, 0.2839, 0.9425], ["Ge", 0.9479, 0.2781, 0.7323], ["Ge", 0.3622, 0.0232, 0.6343], ["O", 0.2407, 0.9803, 0.6049], ["O", 0.8531, 0.9516, 0.7256], ["O", 0.8341, 0.7053, 0.6104], ["Ge", 0.5529, 0.6542, 0.8817], ["Ge", 0.8201, 0.884, 0.7726], ["O", 0.8429, 0.0275, 0.9464], ["O", 0.804, 0.7701, 0.4469], ["O", 0.2311, 0.2619, 0.4552], ["O", 0.5452, 0.4805, 0.7204], ["O", 0.6642, 0.7046, 0.9786], ["O", 0.293, 0.7568, 0.4561], ["Ge", 0.0465, 0.7039, 0.8098], ["Ge", 0.1971, 0.1968, 0.7192], ["O", 0.6946, 0.2221, 0.9216], ["O", 0.5335, 0.656, 0.7798], ["O", 0.4661, 0.859, 0.97], ["O", 0.8237, 0.5319, 0.9445], ["O", 0.5324, 0.7855, 0.85], ["O", 0.6951, 0.8661, 0.5821], ["O", 0.4001, 0.1776, 0.636], ["O", 0.1343, 0.329, 0.521], ["Ge", 0.9195, 0.3951, 0.5996], ["O", 0.2664, 0.404, 0.8704], ["Ge", 0.2258, 0.8627, 0.4881], ["Ge", 0.1916, 0.1909, 0.5025], ["O", 0.4723, 0.2586, 0.8787], ["O", 0.4883, 0.9877, 0.5409], ["O", 0.2732, 0.5316, 0.5345], ["Ge", 0.155, 0.4896, 0.7472], ["O", 0.0023, 0.4748, 0.4607], ["O", 0.2395, 0.996, 0.8311], ["Ca", 0.2021, 0.4811, 0.4686], ["O", 0.098, 0.1281, 0.9954], ["Ge", 0.2017, 0.8729, 0.8633], ["Ge", 0.3944, 0.9448, 0.9325], ["Ge", 0.7679, 0.1663, 0.7962], ["O", 0.6677, 0.1221, 0.5834], ["O", 0.1257, 0.3302, 0.7519], ["O", 0.6463, 0.2013, 0.7641], ["Ge", 0.9423, 0.9535, 0.9114], ["Ge", 0.4196, 0.3885, 0.8562], ["O", 0.9594, 0.9097, 0.6473], ["O", 0.0584, 0.1021, 0.5089], ["O", 0.0533, 0.9273, 0.8695], ["O", 0.6295, 0.7533, 0.5145], ["O", 0.3133, 0.5033, 0.7467], ["Ge", 0.4939, 0.2299, 0.7786], ["Ge", 0.3002, 0.8139, 0.7105], ["Ge", 0.8199, 0.7283, 0.8619], ["Ge", 0.5558, 0.6377, 0.728], ["O", 0.8275, 0.8531, 0.8924], ["O", 0.0154, 0.8983, 0.5679], ["Ca", 0.0357, 0.0792, 0.8201], ["O", 0.7139, 0.2019, 0.8429], ["O", 0.7622, 0.0919, 0.6624], ["Ge", 0.7735, 0.8002, 0.4965], ["Ge", 0.9727, 0.9847, 0.4881], ["O", 0.0683, 0.8562, 0.4828], ["Ge", 0.9271, 0.4242, 0.9278], ["O", 0.7606, 0.7686, 0.8125], ["O", 0.436, 0.5114, 0.4561], ["O", 0.3488, 0.4046, 0.6682], ["O", 0.3522, 0.9692, 0.6843], ["Ge", 0.2069, 0.4236, 0.9187], ["O", 0.676, 0.151, 0.4254], ["Ge", 0.1828, 0.4275, 0.5589], ["Ge", 0.7511, 0.1957, 0.6206], ["O", 0.8942, 0.2352, 0.6002], ["Ge", 0.9642, 0.8009, 0.6078], ["O", 0.0643, 0.4937, 0.9143], ["O", 0.9244, 0.1012, 0.881], ["O", 0.4914, 0.6654, 0.9288], ["O", 0.2824, 0.0332, 0.9532], ["Ge", 0.4271, 0.0677, 0.4994], ["O", 0.7047, 0.6796, 0.7192], ["O", 0.6248, 0.6239, 0.4241], ["O", 0.3238, 0.1625, 0.53], ["O", 0.6354, 0.1269, 0.9899], ["O", 0.1584, 0.6015, 0.416], ["O", 0.7848, 0.4589, 0.5814], ["O", 0.6453, 0.8925, 0.7664], ["O", 0.3608, 0.8835, 0.7595], ["Ge", 0.1707, 0.8609, 0.5786], ["Ca", 0.5558, 0.93, 0.6981], ["Ge", 0.8068, 0.2095, 0.8859], ["O", 0.412, 0.2588, 0.7335], ["O", 0.2442, 0.3425, 0.5981], ["O", 0.2611, 0.8189, 0.538], ["O", 0.0393, 0.4725, 0.5775], ["O", 0.4775, 0.1943, 0.4685], ["O", 0.8326, 0.0181, 0.8019], ["O", 0.6596, 0.5694, 0.6509], ["Ge", 0.7558, 0.6849, 0.667], ["O", 0.9494, 0.3077, 0.9638], ["Ge", 0.4048, 0.4127, 0.7157], ["O", 0.606, 0.6011, 0.5748], ["Ge", 0.7158, 0.7131, 0.5649], ["O", 0.9538, 0.6548, 0.8494], ["O", 0.1864, 0.7483, 0.831], ["Ge", 0.3819, 0.331, 0.6223], ["O", 0.4475, 0.356, 0.8057], ["O", 0.4895, 0.5279, 0.86], ["Ge", 0.5915, 0.9835, 0.5793], ["O", 0.4439, 0.0917, 0.7969], ["O", 0.1266, 0.6638, 0.9789], ["O", 0.7162, 0.8445, 0.6652], ["O", 0.9008, 0.7635, 0.9786], ["Ca", 0.4659, 0.6028, 0.5174], ["O", 0.9052, 0.2399, 0.7853], ["O", 0.8301, 0.9468, 0.5078], ["O", 0.5208, 0.9798, 0.4602], ["O", 0.0579, 0.8854, 0.9433], ["O", 0.846, 0.7076, 0.5332], ["Ge", 0.5968, 0.7819, 0.802], ["O", 0.283, 0.0067, 0.4778]]}, "definitions": "The barrier for holes is the channel's valence edge less the insulator's, and that for electrons is the insulator's conduction edge less the channel's. By our own rule, the glass's valence edge passes over one filled level for every 20 anions, which in oxides usually puts it 0.2 to 0.7 eV under the highest, and with nitrogen can put it further. Its conduction edge passes over up to as many empty levels that are spread over fewer than ten atoms.", "notes_on_the_results": {"why_null": "Most of this design's stacks have no gap, so charge can cross their interfaces and pin the line-up. The mean barriers are left null, as are those of each stack with no gap."}, "run_times": ["r²SCAN and HSE06 on the channel's crystal in our DFT code (8 atoms): 120 s on 16 vCPUs (Intel Xeon).", "melt, quench and vibrations of the glass with PET-MAD, 6 runs (116 atoms): 1,270 to 2,792 s each on 4 vCPUs (AMD EPYC, Intel Xeon).", "r²SCAN relaxation of the glass in our DFT code, 6 runs (116 atoms): 188 to 1,297 s each on 16 vCPUs (AMD EPYC, Intel Xeon).", "levels of the glass in our DFT code, once with HSE06 and twice with dielectric-dependent PBE0, 6 runs (116 atoms): 676 to 1,976 s each on 16 vCPUs (AMD EPYC, Intel Xeon).", "melt and quench of the insulator on the channel with PET-MAD, 10 runs (232 atoms): 1,147 to 1,964 s each on 16 vCPUs (AMD EPYC).", "r²SCAN relaxation of the stack in our DFT code, 10 runs (232 atoms): 251 to 409 s each on 16 vCPUs (AMD EPYC, Intel Xeon)."]}